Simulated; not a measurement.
{"formula": "Nb3W2B6", "space_group": "Cmmm", "property": "optical response and colour of a metal", "method": {"name": "r²SCAN", "program": "dft", "known_error": "In our tests on 21 metals, its reflectance near 633 nm missed the measured one by 4 percentage points in the median, but by 19 to 28 in copper, TiN and AuAl₂, and in an earlier test by 38 in VN."}, "notes": ["The spectrum is that of independent particles, without local fields or spin–orbit coupling. The free electrons' damping isn't calculated, but taken as 0.1 eV. The transitions between bands are smeared by 0.1 eV, and their lifetimes, which would smooth peaks and dips, are left out.", "A reflectance is a flat surface's at normal incidence, and the colour is that of its mirror reflection in daylight. They and ε are means over polarisations. The film is free-standing and has that mean ε, and the sunlight is AM1.5G. The sphere is far smaller than the wavelength, and a value for a range is a mean over photon energy.", "The lowest plasmon is taken as the first energy at which ε₁ rises through zero with an ε₂ under 2, or under 5 if that zero is sharp. The strongest peak of energy loss can lie far higher. Over 8 eV ε₁ often grazes zero, so the plasmon can be many eV wide, and another zero could have counted. Its energy hasn't been tested against measurement."], "structure": {"cell": {"a": 3.122, "b": 22.557, "c": 3.245}, "sites": [["Nb", "2a", 0, 0, 0], ["Nb", "4i", 0, 0.3838, 0], ["W", "4j", 0, 0.196, 0.5], ["B", "4i", 0, 0.2732, 0], ["B", "4j", 0, 0.0827, 0.5], ["B", "4j", 0, 0.4597, 0.5]], "relaxed_in": "r²SCAN", "starting_structure": "a calculated one, made by putting other elements into a structure from the Materials Project or the Crystallography Open Database and relaxing it with the learned potential PET-OMat"}, "values": {"unscreened_plasma_energy_of_free_electrons_eV": 5.47, "least_unscreened_plasma_energy_over_polarisations_eV": 4.7, "polarisation_of_plasmon_and_onset": "along a", "lowest_plasmon_eV": 23.93, "interband_onset_eV": null, "reflectance_percent": {"450 nm": 46, "550 nm": 52, "633 nm": 56, "650 nm": 58}, "permittivity_at_633_nm": {"ε1": -3.8, "ε2": 16}, "interband_ε2": {"0.5 eV": 97, "0.75 eV": 72, "1 eV": 50, "1.25 eV": 34, "1.5 eV": 24, "2 eV": 16, "3 eV": 15, "5 eV": 13}, "plasmonic_quality_−ε1/ε2_at_633_nm": 0.23, "colour_CIELAB": {"L*": 77, "a*": 2, "b*": 6, "C*": 6}, "sunlight_absorbed_by_an_opaque_piece_percent": 36, "daylight_through_a_10_nm_film_percent": 27, "width_of_hyperbolic_range_eV": 0.0, "absorption_of_a_small_sphere_in_water_um2_per_um3": {"400 to 700 nm": 16, "700 to 1350 nm": 4.1}, "mean_interband_ε2_from_800_to_2500_nm": 53}, "ground_state": {"method": "r²SCAN", "program": "dft", "energy_above_hull_meV_per_atom": 4, "magnetic_order": "none"}, "notes_on_the_results": {"notes": ["The free electrons' plasma energy is 5.47 eV (5.9 along a, 4.7 along b and 5.7 along c). The plasmon is given for light polarised along a, where the crystal conducts best. That polarisation's ε₁ first rises through zero at 2.52 eV, but with an ε₂ of 14 that is too damped to count as a plasmon. The lowest zero that is sharp, or has little loss, is the plasmon at 23.93 eV.", "For light polarised along a, the ε₂ of the transitions between bands is already over 1 at 0.3 eV, the lowest energy that is looked at, so no onset is given. A clear window, in which it stays under 1 just above the plasmon, is looked for only where the plasmon lies under 5 eV.", "At 633 nm, by axis, ε is −9.0 + 14i along a, −2.0 + 19i along b and −0.44 + 16i along c. Depending on the polarisation, it reflects 64% along a, 55% along b and 50% along c, a contrast of 13 points by the unrounded values.", "The absorption of a small sphere of it in water has no strong, clear peak between 0.5 and 5 eV, but rises to 37 μm² per μm³ by 5 eV. The sphere's plasmon needs ε₁ near −3.5 and a small ε₂.", "From 4.93 eV to 6.76 eV, ε₁ is negative for one polarisation and positive for another, and that is the widest of several such stretches. But to count as hyperbolic it has to be larger in size than ε₂ in both, and no such range is 0.05 eV wide. Within that stretch it comes nearest at 5.52 eV, where ε is 1.7 + 11i along a, 0.43 + 12i along b and −2.1 + 14i along c."]}, "run_times": {"this_property": ["r²SCAN single point with independent-particle optics (11 atoms, 630 k-points, 64 empty bands, k·p interpolation between the k-points): 47 min on 4 vCPUs (AMD EPYC)."]}}